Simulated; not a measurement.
{"material": "amorphous AlN on Ga₂AsP", "family": "amorphous insulators on silicon, germanium and other cubic channels", "design": {"channel": "Ga2AsP", "host": "Al", "guest": null, "share": 0.2, "nitrogen": 1}, "what": "one periodic stack of amorphous AlN and Ga₂AsP(001), with two interfaces", "formula": "Al89Ga48As20N97P20", "method": "A stack is periodic, with two abrupt interfaces on Ga₂AsP(001), and has no native oxide, interlayer, hydrogen or fixed charge. Both of the channel's faces end in Ga. The insulator has just enough extra anions to take the electrons of the faces' cut bonds. The channel is an unstrained, ordered cell of eight atoms, and not a random alloy. The insulator was melted and quenched between the faces by the learned potential PET-MAD, with every mass set to 25 u, under restraints that keep the channel whole, its back bonds free of anions, the anions apart and the film unpolarised. Then r²SCAN relaxed it for up to about eight steps at one k-point, with the channel's inner planes held, and lined up the two sides by the potentials at their atoms. The insulator's edges are medians over 6 cells of the glass alone, which PET-MAD quenched and r²SCAN relaxed. They are from PBE0 with 1/ε∞ of exact exchange, in one snapshot of PET-MAD's zero-point and 300 K vibrations. The channel's edges are HSE06's at r²SCAN's lattice, with the valence edge raised as spin–orbit coupling raises r²SCAN's. The code is our DFT code, but for the channel's lattice and spin–orbit shift and the glass's ε∞, which are VASP's.", "check_against_measurements": {"summary": "This method failed its check, against internal photoemission from one group on 12 channels and photoemission from seven groups on silicon. Between channels, a change in the insulator's conduction edge over the channel's valence edge was 0.68 eV off (root mean square), where 0.5 was allowed and predicting no change gives 0.70. A change of insulator was 0.69 eV off for electrons, against 0.64, and 0.87 for holes, against 0.92. Without silica, both were about twice as far off as predicting no change. Against internal photoemission, the conduction edges of insulators other than silica lay 0.5 eV too low on silicon, on average, and 0.5 eV too high on germanium. Barriers for holes were 0.7 eV too high on average, and Al₂O₃'s and HfO₂'s on silicon 0.9 to 2.3 eV too high. Nine of the alloy channels weren't compared, SiGe among them. The channel's gap, which the barrier for electrons subtracts, is unchecked, as are the density, the permittivity and the bonds.", "properties": {}}, "caveats": ["The potential feels no long-range field, and it sets where the ions near the interface end up, and so the interface's dipole. Melting eight pairs again in r²SCAN moved their mean barriers by up to 0.7 eV, and the standard errors leave that out.", "A stack has a gap if r²SCAN gives it over 0.3 eV at its one k-point. The others are averaged in, and the mean is unsound if they are the majority.", "By our own rule, a cell is partly crystallised if its cations' strongest Bragg peak is over half a perfect crystal's. Glassy ones have 0.15 to 0.4 of it, and some lie between.", "The hybrid's gaps of these glasses can miss those of real films by about 2 eV either way. Silica's is 9.9 eV against a measured 8.9 (Afanas'ev and Stesmans, 2000)."], "this_stack": {"electron_barrier_ev": 0.946, "hole_barrier_ev": 0.877, "r2scan_gap_at_one_k_point_ev": 1.136}, "mean_of_all_stacks": {"electron_barrier_ev": 0.539, "hole_barrier_ev": 1.284, "percent_with_a_gap": 90.0}, "partly_crystallised": false, "strongest_bragg_peak_of_the_cations": 0.216, "mean_atom_of_the_channel_faces": {"bonds_to_insulator_anions": 1.688, "bonds_to_insulator_cations": 0.438, "bonds_along_the_face": 0.0, "share_with_under_four_bonds": 0.312}, "largest_force_left_ev_angstrom": 0.091, "quench_ps": 13.8, "structure_from_learned_potential": {"lattice_angstrom": [[11.115, 0.0, 0.0], [0.0, 11.115, 0.0], [0.0, 0.0, 33.797]], "sites_fractional": [["Ga", 0.0164, 0.0264, 0.408], ["Ga", 0.2382, 0.245, 0.4189], ["Ga", 0.0296, 0.5003, 0.4062], ["Ga", 0.2667, 0.7968, 0.4106], ["Ga", 0.506, 0.9857, 0.4201], ["Ga", 0.7636, 0.2816, 0.4085], ["Ga", 0.5184, 0.5164, 0.4147], ["Ga", 0.8048, 0.7813, 0.4191], ["P", 0.1394, 0.3693, 0.3687], ["As", 0.3899, 0.1317, 0.3765], ["P", 0.1291, 0.8873, 0.3668], ["As", 0.3781, 0.6343, 0.3746], ["P", 0.622, 0.3841, 0.3708], ["As", 0.8731, 0.1379, 0.369], ["P", 0.6369, 0.8708, 0.376], ["As", 0.8846, 0.6278, 0.3737], ["Ga", 0.0084, 0.2536, 0.3277], ["Ga", 0.2589, 0.0118, 0.3305], ["Ga", 0.011, 0.7546, 0.329], ["Ga", 0.253, 0.5059, 0.3296], ["Ga", 0.5039, 0.2483, 0.3299], ["Ga", 0.7436, 0.0008, 0.3305], ["Ga", 0.5116, 0.7532, 0.3311], ["Ga", 0.7484, 0.5056, 0.3294], ["P", 0.125, 0.125, 0.2878], ["As", 0.375, 0.375, 0.2878], ["P", 0.125, 0.625, 0.2878], ["As", 0.375, 0.875, 0.2878], ["P", 0.625, 0.125, 0.2878], ["As", 0.875, 0.375, 0.2878], ["P", 0.625, 0.625, 0.2878], ["As", 0.875, 0.875, 0.2878], ["Ga", 0.0044, 0.0, 0.2467], ["Ga", 0.2456, 0.25, 0.2467], ["Ga", 0.0044, 0.5, 0.2467], ["Ga", 0.2456, 0.75, 0.2467], ["Ga", 0.5044, 0.0, 0.2467], ["Ga", 0.7456, 0.25, 0.2467], ["Ga", 0.5044, 0.5, 0.2467], ["Ga", 0.7456, 0.75, 0.2467], ["P", 0.125, 0.375, 0.2055], ["As", 0.375, 0.125, 0.2055], ["P", 0.125, 0.875, 0.2055], ["As", 0.375, 0.625, 0.2055], ["P", 0.625, 0.375, 0.2055], ["As", 0.875, 0.125, 0.2055], ["P", 0.625, 0.875, 0.2055], ["As", 0.875, 0.625, 0.2055], ["Ga", 0.0044, 0.25, 0.1644], ["Ga", 0.2456, 0.0, 0.1644], ["Ga", 0.0044, 0.75, 0.1644], ["Ga", 0.2456, 0.5, 0.1644], ["Ga", 0.5044, 0.25, 0.1644], ["Ga", 0.7456, 0.0, 0.1644], ["Ga", 0.5044, 0.75, 0.1644], ["Ga", 0.7456, 0.5, 0.1644], ["P", 0.125, 0.125, 0.1233], ["As", 0.375, 0.375, 0.1233], ["P", 0.125, 0.625, 0.1233], ["As", 0.375, 0.875, 0.1233], ["P", 0.625, 0.125, 0.1233], ["As", 0.875, 0.375, 0.1233], ["P", 0.625, 0.625, 0.1233], ["As", 0.875, 0.875, 0.1233], ["Ga", 0.9994, 0.0068, 0.0781], ["Ga", 0.236, 0.2542, 0.0827], ["Ga", 0.9957, 0.5067, 0.0825], ["Ga", 0.2459, 0.7527, 0.0805], ["Ga", 0.4984, 0.0084, 0.0833], ["Ga", 0.7433, 0.2507, 0.0803], ["Ga", 0.5019, 0.5052, 0.0815], ["Ga", 0.7397, 0.7577, 0.0826], ["P", 0.116, 0.3821, 0.0427], ["As", 0.363, 0.1251, 0.043], ["P", 0.1288, 0.8789, 0.0348], ["As", 0.3764, 0.6307, 0.0363], ["P", 0.6119, 0.3744, 0.0406], ["As", 0.8639, 0.1312, 0.0334], ["P", 0.6187, 0.8858, 0.0407], ["As", 0.8536, 0.6304, 0.0394], ["Ga", 0.9645, 0.2973, 0.9975], ["Ga", 0.2734, 0.9923, 0.992], ["Ga", 0.035, 0.705, 0.0098], ["Ga", 0.2462, 0.4918, 0.9986], ["Ga", 0.4785, 0.2561, 0.9997], ["Ga", 0.7071, 0.0191, 0.9938], ["Ga", 0.4678, 0.8008, 0.0017], ["Ga", 0.7197, 0.4959, 0.9962], ["N", 0.7919, 0.709, 0.907], ["N", 0.5747, 0.7273, 0.6028], ["N", 0.1283, 0.2015, 0.7879], ["N", 0.5887, 0.7032, 0.697], ["N", 0.1103, 0.9616, 0.7396], ["Al", 0.8482, 0.441, 0.6408], ["Al", 0.6089, 0.0151, 0.6889], ["Al", 0.9307, 0.6705, 0.8813], ["N", 0.7821, 0.9481, 0.8653], ["N", 0.965, 0.2978, 0.86], ["Al", 0.9279, 0.7128, 0.6835], ["N", 0.9433, 0.5839, 0.8313], ["Al", 0.8723, 0.4366, 0.7472], ["Al", 0.8524, 0.9764, 0.6465], ["Al", 0.5433, 0.5491, 0.6001], ["Al", 0.9184, 0.9446, 0.91], ["Al", 0.6446, 0.0389, 0.849], ["N", 0.6273, 0.0255, 0.4654], ["Al", 0.1135, 0.0447, 0.6901], ["Al", 0.4913, 0.9455, 0.7677], ["Al", 0.0794, 0.0439, 0.6017], ["N", 0.4031, 0.8927, 0.9604], ["Al", 0.3079, 0.3321, 0.8553], ["Al", 0.332, 0.996, 0.5534], ["N", 0.1925, 0.479, 0.8351], ["Al", 0.2704, 0.2398, 0.5967], ["Al", 0.2458, 0.6702, 0.5697], ["Al", 0.3852, 0.436, 0.7577], ["Al", 0.9675, 0.755, 0.5983], ["Al", 0.9464, 0.203, 0.6808], ["Al", 0.9577, 0.2244, 0.9123], ["N", 0.2091, 0.2228, 0.8824], ["Al", 0.035, 0.455, 0.8599], ["Al", 0.3482, 0.0454, 0.6432], ["N", 0.5741, 0.2727, 0.5056], ["N", 0.0022, 0.1436, 0.5667], ["Al", 0.2055, 0.7738, 0.6614], ["N", 0.3573, 0.9117, 0.4439], ["Al", 0.0852, 0.1889, 0.8437], ["N", 0.362, 0.7125, 0.666], ["N", 0.2456, 0.9499, 0.6738], ["N", 0.9705, 0.5334, 0.6633], ["Al", 0.6538, 0.4134, 0.7629], ["N", 0.8134, 0.2843, 0.6593], ["Al", 0.4518, 0.0528, 0.9413], ["N", 0.5933, 0.2275, 0.601], ["Al", 0.1086, 0.5079, 0.6282], ["Al", 0.356, 0.5478, 0.6494], ["N", 0.63, 0.2456, 0.7542], ["N", 0.1485, 0.373, 0.5929], ["N", 0.0457, 0.4942, 0.4599], ["N", 0.138, 0.7342, 0.7914], ["Al", 0.5398, 0.7807, 0.8376], ["Al", 0.0995, 0.8642, 0.538], ["N", 0.5741, 0.1334, 0.9714], ["N", 0.0423, 0.4735, 0.7512], ["N", 0.915, 0.9083, 0.4378], ["Al", 0.8873, 0.9827, 0.8274], ["Al", 0.8559, 0.676, 0.5149], ["Al", 0.5411, 0.3176, 0.5584], ["Al", 0.3041, 0.7187, 0.7846], ["N", 0.2848, 0.9448, 0.876], ["Al", 0.3949, 0.2442, 0.5024], ["N", 0.7218, 0.5479, 0.6321], ["Al", 0.3175, 0.5762, 0.8645], ["N", 0.5226, 0.9464, 0.8224], ["N", 0.3688, 0.3055, 0.5552], ["Al", 0.1903, 0.0646, 0.9052], ["N", 0.5022, 0.4599, 0.653], ["Al", 0.2499, 0.3075, 0.685], ["N", 0.0096, 0.7411, 0.5087], ["N", 0.7586, 0.9725, 0.9416], ["Al", 0.6525, 0.4371, 0.4982], ["Al", 0.8769, 0.0308, 0.5625], ["N", 0.0939, 0.7179, 0.7], ["N", 0.1368, 0.1165, 0.4338], ["Al", 0.7646, 0.233, 0.609], ["N", 0.3833, 0.5938, 0.7536], ["N", 0.8395, 0.6706, 0.5701], ["N", 0.494, 0.793, 0.5052], ["Al", 0.4546, 0.4482, 0.9318], ["N", 0.7279, 0.5161, 0.7259], ["Al", 0.2388, 0.0331, 0.4679], ["N", 0.69, 0.1923, 0.8301], ["N", 0.375, 0.8303, 0.7512], ["Al", 0.0521, 0.7997, 0.7468], ["N", 0.513, 0.4227, 0.7927], ["Al", 0.4811, 0.1978, 0.7285], ["N", 0.785, 0.305, 0.4612], ["Al", 0.7442, 0.7028, 0.6142], ["N", 0.6544, 0.6643, 0.7994], ["N", 0.2065, 0.5409, 0.5243], ["Al", 0.0109, 0.1311, 0.5098], ["Al", 0.7835, 0.945, 0.4753], ["N", 0.0276, 0.3044, 0.5095], ["Al", 0.1358, 0.8749, 0.8545], ["N", 0.8873, 0.2662, 0.7354], ["N", 0.0343, 0.8054, 0.8941], ["Al", 0.7824, 0.207, 0.7801], ["N", 0.1134, 0.5988, 0.9754], ["Al", 0.6332, 0.546, 0.6787], ["N", 0.7825, 0.2436, 0.9118], ["Al", 0.7024, 0.1748, 0.4876], ["N", 0.4003, 0.4404, 0.8824], ["N", 0.2859, 0.68, 0.9061], ["Al", 0.0451, 0.8484, 0.4677], ["N", 0.8621, 0.3699, 0.5872], ["Al", 0.7491, 0.4016, 0.9254], ["Al", 0.2818, 0.4465, 0.5624], ["N", 0.3629, 0.0735, 0.5041], ["N", 0.5084, 0.975, 0.5599], ["N", 0.0222, 0.0705, 0.913], ["Al", 0.6614, 0.6109, 0.903], ["Al", 0.4299, 0.7082, 0.7174], ["N", 0.866, 0.0464, 0.7782], ["Al", 0.16, 0.3951, 0.4897], ["Al", 0.5941, 0.0513, 0.6014], ["N", 0.3493, 0.3698, 0.9675], ["Al", 0.0945, 0.5443, 0.7027], ["Al", 0.7087, 0.6958, 0.7418], ["Al", 0.5126, 0.8097, 0.5604], ["Al", 0.5036, 0.5874, 0.7975], ["N", 0.782, 0.0456, 0.6914], ["N", 0.2896, 0.3173, 0.4669], ["N", 0.5549, 0.7674, 0.8932], ["Al", 0.7898, 0.9477, 0.7376], ["N", 0.6138, 0.4985, 0.9461], ["N", 0.5363, 0.0701, 0.8931], ["N", 0.2184, 0.4738, 0.6715], ["N", 0.385, 0.0705, 0.7489], ["N", 0.1042, 0.9813, 0.4983], ["Al", 0.0572, 0.2955, 0.7476], ["N", 0.7339, 0.4733, 0.8743], ["N", 0.2851, 0.1067, 0.9494], ["Al", 0.7883, 0.3135, 0.855], ["N", 0.8113, 0.5104, 0.5085], ["N", 0.3409, 0.3015, 0.7343], ["Al", 0.0085, 0.4781, 0.9509], ["Al", 0.5476, 0.2634, 0.81], ["Al", 0.7039, 0.8477, 0.9057], ["N", 0.0003, 0.0591, 0.6512], ["N", 0.2706, 0.8256, 0.5434], ["N", 0.3438, 0.2242, 0.6469], ["Al", 0.2965, 0.1881, 0.7764], ["Al", 0.4108, 0.0455, 0.8528], ["N", 0.5789, 0.5476, 0.4631], ["N", 0.3925, 0.2048, 0.8232], ["Al", 0.2831, 0.9482, 0.7293], ["Al", 0.5101, 0.9822, 0.5031], ["Al", 0.329, 0.8014, 0.489], ["Al", 0.51, 0.7901, 0.6508], ["N", 0.191, 0.7463, 0.4586], ["Al", 0.7804, 0.5018, 0.5647], ["Al", 0.605, 0.6988, 0.4805], ["N", 0.0516, 0.0057, 0.8315], ["N", 0.6108, 0.4721, 0.5561], ["N", 0.4033, 0.6815, 0.8285], ["Al", 0.1151, 0.6258, 0.4883], ["N", 0.2501, 0.0665, 0.5946], ["N", 0.1095, 0.2226, 0.6996], ["N", 0.7667, 0.052, 0.6029], ["Al", 0.0088, 0.3099, 0.5665], ["Al", 0.675, 0.1229, 0.9248], ["N", 0.857, 0.428, 0.9701], ["N", 0.8655, 0.7827, 0.7337], ["N", 0.8607, 0.7999, 0.6417], ["N", 0.8357, 0.069, 0.509], ["N", 0.1267, 0.6843, 0.6103], ["Al", 0.0822, 0.5749, 0.7988], ["Al", 0.505, 0.2852, 0.646], ["Al", 0.9117, 0.4006, 0.4843], ["N", 0.5106, 0.9644, 0.6453], ["N", 0.999, 0.9082, 0.578], ["Al", 0.2268, 0.2682, 0.9397], ["Al", 0.7805, 0.5457, 0.825], ["Al", 0.132, 0.6728, 0.9212], ["N", 0.624, 0.9366, 0.7377], ["N", 0.0284, 0.5498, 0.9042], ["N", 0.5696, 0.183, 0.6836], ["Al", 0.0446, 0.0541, 0.7783], ["N", 0.3607, 0.5647, 0.5926], ["Al", 0.7267, 0.2143, 0.7015], ["N", 0.7535, 0.7713, 0.4774], ["N", 0.0625, 0.3129, 0.9499], ["N", 0.789, 0.3998, 0.7956], ["Al", 0.3838, 0.8102, 0.9078]]}, "structure_after_r2scan": {"lattice_angstrom": [[11.115, 0.0, 0.0], [0.0, 11.115, 0.0], [0.0, 0.0, 33.797]], "sites_fractional": [["Ga", 0.0144, 0.0171, 0.4084], ["Ga", 0.2364, 0.2359, 0.4189], ["Ga", 0.0276, 0.492, 0.4063], ["Ga", 0.263, 0.7871, 0.4102], ["Ga", 0.5024, 0.9744, 0.4208], ["Ga", 0.7588, 0.2746, 0.409], ["Ga", 0.5136, 0.5043, 0.4145], ["Ga", 0.8018, 0.7721, 0.419], ["P", 0.1396, 0.3637, 0.3686], ["As", 0.3896, 0.1254, 0.3769], ["P", 0.1275, 0.8818, 0.3664], ["As", 0.3771, 0.6285, 0.3744], ["P", 0.6211, 0.3789, 0.37], ["As", 0.8724, 0.1329, 0.3697], ["P", 0.6353, 0.8645, 0.3761], ["As", 0.885, 0.6227, 0.3735], ["Ga", 0.0063, 0.251, 0.328], ["Ga", 0.2564, 0.0094, 0.3307], ["Ga", 0.0091, 0.7517, 0.3286], ["Ga", 0.2506, 0.5033, 0.3296], ["Ga", 0.5022, 0.2449, 0.3299], ["Ga", 0.7414, 0.9983, 0.331], ["Ga", 0.51, 0.7499, 0.3312], ["Ga", 0.7472, 0.5035, 0.3294], ["P", 0.125, 0.125, 0.2878], ["As", 0.375, 0.375, 0.2878], ["P", 0.125, 0.625, 0.2878], ["As", 0.375, 0.875, 0.2878], ["P", 0.625, 0.125, 0.2878], ["As", 0.875, 0.375, 0.2878], ["P", 0.625, 0.625, 0.2878], ["As", 0.875, 0.875, 0.2878], ["Ga", 0.0044, 0.0, 0.2467], ["Ga", 0.2456, 0.25, 0.2467], ["Ga", 0.0044, 0.5, 0.2467], ["Ga", 0.2456, 0.75, 0.2467], ["Ga", 0.5044, 0.0, 0.2467], ["Ga", 0.7456, 0.25, 0.2467], ["Ga", 0.5044, 0.5, 0.2467], ["Ga", 0.7456, 0.75, 0.2467], ["P", 0.125, 0.375, 0.2055], ["As", 0.375, 0.125, 0.2055], ["P", 0.125, 0.875, 0.2055], ["As", 0.375, 0.625, 0.2055], ["P", 0.625, 0.375, 0.2055], ["As", 0.875, 0.125, 0.2055], ["P", 0.625, 0.875, 0.2055], ["As", 0.875, 0.625, 0.2055], ["Ga", 0.0044, 0.25, 0.1644], ["Ga", 0.2456, 0.0, 0.1644], ["Ga", 0.0044, 0.75, 0.1644], ["Ga", 0.2456, 0.5, 0.1644], ["Ga", 0.5044, 0.25, 0.1644], ["Ga", 0.7456, 0.0, 0.1644], ["Ga", 0.5044, 0.75, 0.1644], ["Ga", 0.7456, 0.5, 0.1644], ["P", 0.125, 0.125, 0.1233], ["As", 0.375, 0.375, 0.1233], ["P", 0.125, 0.625, 0.1233], ["As", 0.375, 0.875, 0.1233], ["P", 0.625, 0.125, 0.1233], ["As", 0.875, 0.375, 0.1233], ["P", 0.625, 0.625, 0.1233], ["As", 0.875, 0.875, 0.1233], ["Ga", 0.0007, 0.0038, 0.0781], ["Ga", 0.2376, 0.2514, 0.0827], ["Ga", 0.9973, 0.5048, 0.0822], ["Ga", 0.247, 0.7498, 0.0805], ["Ga", 0.4999, 0.0061, 0.0831], ["Ga", 0.744, 0.2481, 0.0803], ["Ga", 0.503, 0.503, 0.0814], ["Ga", 0.7422, 0.7539, 0.0823], ["P", 0.1145, 0.3757, 0.0428], ["As", 0.3623, 0.1197, 0.0428], ["P", 0.1288, 0.8731, 0.0347], ["As", 0.3746, 0.6232, 0.0361], ["P", 0.6107, 0.3685, 0.0408], ["As", 0.8628, 0.1245, 0.0337], ["P", 0.6185, 0.8798, 0.0412], ["As", 0.8537, 0.6242, 0.0387], ["Ga", 0.9634, 0.2879, 0.9978], ["Ga", 0.2737, 0.983, 0.9923], ["Ga", 0.0362, 0.6976, 0.0093], ["Ga", 0.2449, 0.4818, 0.9982], ["Ga", 0.4794, 0.2473, 0.9993], ["Ga", 0.7062, 0.0098, 0.9938], ["Ga", 0.4696, 0.792, 0.002], ["Ga", 0.7198, 0.4862, 0.9956], ["N", 0.7902, 0.6925, 0.9069], ["N", 0.5701, 0.7096, 0.6024], ["N", 0.1244, 0.1821, 0.7874], ["N", 0.5848, 0.6834, 0.697], ["N", 0.1059, 0.9418, 0.7395], ["Al", 0.8435, 0.4232, 0.6405], ["Al", 0.6045, 0.9962, 0.6889], ["Al", 0.9291, 0.6541, 0.8812], ["N", 0.7799, 0.9311, 0.8658], ["N", 0.9625, 0.2806, 0.8598], ["Al", 0.9232, 0.6928, 0.6827], ["N", 0.9405, 0.566, 0.8314], ["Al", 0.8679, 0.4155, 0.7475], ["Al", 0.8474, 0.9585, 0.6464], ["Al", 0.5402, 0.5315, 0.6], ["Al", 0.9164, 0.9298, 0.9113], ["Al", 0.6419, 0.0201, 0.8489], ["N", 0.6237, 0.0122, 0.4657], ["Al", 0.1088, 0.0249, 0.6898], ["Al", 0.4866, 0.9254, 0.7677], ["Al", 0.0748, 0.0268, 0.6016], ["N", 0.4011, 0.8816, 0.9611], ["Al", 0.3049, 0.3156, 0.8549], ["Al", 0.3279, 0.9795, 0.5534], ["N", 0.1902, 0.4598, 0.8348], ["Al", 0.2659, 0.2226, 0.5967], ["Al", 0.2403, 0.6539, 0.5694], ["Al", 0.3821, 0.416, 0.7577], ["Al", 0.963, 0.7392, 0.598], ["Al", 0.9416, 0.1836, 0.6808], ["Al", 0.957, 0.2084, 0.9126], ["N", 0.2056, 0.2083, 0.8824], ["Al", 0.0333, 0.4381, 0.8601], ["Al", 0.3432, 0.0267, 0.6431], ["N", 0.5685, 0.2572, 0.5055], ["N", 0.9987, 0.1276, 0.5666], ["Al", 0.201, 0.7544, 0.6613], ["N", 0.353, 0.8994, 0.4435], ["Al", 0.0833, 0.174, 0.843], ["N", 0.3578, 0.6932, 0.6659], ["N", 0.2409, 0.9302, 0.6736], ["N", 0.9659, 0.5163, 0.6627], ["Al", 0.6504, 0.3936, 0.7632], ["N", 0.8091, 0.2664, 0.6595], ["Al", 0.4514, 0.0407, 0.9413], ["N", 0.589, 0.2097, 0.6009], ["Al", 0.1045, 0.4906, 0.6279], ["Al", 0.3511, 0.5293, 0.6491], ["N", 0.6258, 0.2262, 0.7544], ["N", 0.1447, 0.3563, 0.5927], ["N", 0.0419, 0.4803, 0.4599], ["N", 0.1343, 0.7118, 0.7899], ["Al", 0.5362, 0.7622, 0.8378], ["Al", 0.0951, 0.8501, 0.5374], ["N", 0.574, 0.1222, 0.9711], ["N", 0.0373, 0.4524, 0.7508], ["N", 0.9116, 0.8979, 0.4377], ["Al", 0.884, 0.9655, 0.8278], ["Al", 0.8529, 0.6615, 0.5148], ["Al", 0.5376, 0.3019, 0.5584], ["Al", 0.3003, 0.6973, 0.7841], ["N", 0.2823, 0.9302, 0.877], ["Al", 0.3909, 0.2292, 0.5029], ["N", 0.7171, 0.5306, 0.6319], ["Al", 0.3142, 0.5594, 0.8644], ["N", 0.5189, 0.9282, 0.8227], ["N", 0.3646, 0.2895, 0.5557], ["Al", 0.1884, 0.0518, 0.9059], ["N", 0.4973, 0.4416, 0.6525], ["Al", 0.2457, 0.2886, 0.685], ["N", 0.0058, 0.7274, 0.508], ["N", 0.7564, 0.9575, 0.9419], ["Al", 0.6503, 0.4203, 0.4973], ["Al", 0.873, 0.0155, 0.5625], ["N", 0.089, 0.6981, 0.6994], ["N", 0.1365, 0.1061, 0.4335], ["Al", 0.7603, 0.2156, 0.6089], ["N", 0.3808, 0.5732, 0.7534], ["N", 0.8355, 0.6551, 0.5699], ["N", 0.4902, 0.7792, 0.5048], ["Al", 0.4519, 0.4364, 0.9315], ["N", 0.7236, 0.4948, 0.7258], ["Al", 0.2362, 0.0207, 0.4676], ["N", 0.688, 0.1733, 0.8301], ["N", 0.3709, 0.81, 0.7509], ["Al", 0.0484, 0.7795, 0.7461], ["N", 0.5096, 0.4035, 0.7927], ["Al", 0.4772, 0.1773, 0.7284], ["N", 0.7764, 0.2943, 0.4621], ["Al", 0.74, 0.6853, 0.614], ["N", 0.6507, 0.6458, 0.7999], ["N", 0.2013, 0.526, 0.5244], ["Al", 0.0057, 0.1162, 0.5099], ["Al", 0.78, 0.9327, 0.4751], ["N", 0.0233, 0.2893, 0.5093], ["Al", 0.1329, 0.8617, 0.8564], ["N", 0.8825, 0.2454, 0.7356], ["N", 0.0319, 0.7898, 0.8951], ["Al", 0.7786, 0.1854, 0.7798], ["N", 0.1106, 0.5867, 0.9757], ["Al", 0.6286, 0.5264, 0.6784], ["N", 0.7818, 0.2279, 0.9117], ["Al", 0.6968, 0.1606, 0.4878], ["N", 0.3978, 0.4232, 0.8823], ["N", 0.2848, 0.6632, 0.9068], ["Al", 0.0414, 0.8347, 0.467], ["N", 0.8572, 0.3531, 0.5871], ["Al", 0.7467, 0.3846, 0.9253], ["Al", 0.2772, 0.4304, 0.5624], ["N", 0.3594, 0.0585, 0.5043], ["N", 0.5042, 0.9577, 0.56], ["N", 0.0213, 0.0545, 0.9149], ["Al", 0.6607, 0.5939, 0.9028], ["Al", 0.4259, 0.6879, 0.7171], ["N", 0.8623, 0.0258, 0.7782], ["Al", 0.1555, 0.3812, 0.4898], ["Al", 0.59, 0.0338, 0.6013], ["N", 0.347, 0.3594, 0.9676], ["Al", 0.0888, 0.5248, 0.7024], ["Al", 0.7041, 0.6752, 0.7417], ["Al", 0.5083, 0.7924, 0.5601], ["Al", 0.5, 0.5683, 0.7976], ["N", 0.7772, 0.0268, 0.6914], ["N", 0.287, 0.3054, 0.4673], ["N", 0.5524, 0.7507, 0.8936], ["Al", 0.7854, 0.9276, 0.7372], ["N", 0.6121, 0.484, 0.9459], ["N", 0.535, 0.0552, 0.8931], ["N", 0.2134, 0.4549, 0.6715], ["N", 0.3802, 0.0506, 0.7489], ["N", 0.1003, 0.9675, 0.4976], ["Al", 0.0531, 0.2751, 0.747], ["N", 0.7312, 0.4555, 0.8744], ["N", 0.2852, 0.0959, 0.9494], ["Al", 0.7864, 0.2963, 0.8545], ["N", 0.8077, 0.4969, 0.5084], ["N", 0.3377, 0.2818, 0.7343], ["Al", 0.0065, 0.4653, 0.9508], ["Al", 0.545, 0.2431, 0.8095], ["Al", 0.7021, 0.8309, 0.9059], ["N", 0.9952, 0.0409, 0.6511], ["N", 0.2657, 0.8096, 0.543], ["N", 0.3391, 0.2054, 0.6469], ["Al", 0.2926, 0.1687, 0.7763], ["Al", 0.4088, 0.0289, 0.853], ["N", 0.5765, 0.5336, 0.4626], ["N", 0.389, 0.1863, 0.8234], ["Al", 0.2786, 0.9281, 0.7291], ["Al", 0.5069, 0.9677, 0.5036], ["Al", 0.3253, 0.7868, 0.4886], ["Al", 0.5055, 0.7711, 0.6507], ["N", 0.1871, 0.7326, 0.4578], ["Al", 0.7759, 0.486, 0.5643], ["Al", 0.6018, 0.6845, 0.4804], ["N", 0.0483, 0.9887, 0.8318], ["N", 0.6076, 0.4558, 0.5555], ["N", 0.3997, 0.6631, 0.8284], ["Al", 0.1114, 0.6122, 0.488], ["N", 0.2454, 0.049, 0.5946], ["N", 0.1046, 0.203, 0.6991], ["N", 0.7623, 0.0352, 0.6027], ["Al", 0.0043, 0.2938, 0.5664], ["Al", 0.6741, 0.1078, 0.9243], ["N", 0.8552, 0.4142, 0.97], ["N", 0.8606, 0.7622, 0.7331], ["N", 0.8566, 0.7828, 0.6415], ["N", 0.8312, 0.0559, 0.509], ["N", 0.122, 0.6675, 0.6104], ["Al", 0.0782, 0.5543, 0.7981], ["Al", 0.5003, 0.2664, 0.6458], ["Al", 0.9074, 0.3869, 0.4844], ["N", 0.5061, 0.9458, 0.6453], ["N", 0.9948, 0.8922, 0.5776], ["Al", 0.2253, 0.2568, 0.9396], ["Al", 0.7775, 0.5269, 0.825], ["Al", 0.1301, 0.6584, 0.9215], ["N", 0.6193, 0.9187, 0.7377], ["N", 0.0288, 0.5348, 0.904], ["N", 0.565, 0.1636, 0.6835], ["Al", 0.0408, 0.0344, 0.7782], ["N", 0.3561, 0.5487, 0.5923], ["Al", 0.722, 0.195, 0.7016], ["N", 0.7502, 0.7583, 0.477], ["N", 0.0612, 0.3004, 0.9501], ["N", 0.7857, 0.3807, 0.7961], ["Al", 0.381, 0.7954, 0.9085]]}, "definitions": "The barrier for holes is the channel's valence edge less the insulator's, and that for electrons is the insulator's conduction edge less the channel's. By our own rule, the glass's valence edge passes over one filled level for every 20 anions, which in oxides usually puts it 0.2 to 0.7 eV under the highest, and with nitrogen can put it further. Its conduction edge passes over up to as many empty levels that are spread over fewer than ten atoms.", "run_times": ["r²SCAN and HSE06 on the channel's crystal in our DFT code (8 atoms): 49 s on 16 vCPUs (AMD EPYC).", "melt, quench and vibrations of the glass with PET-MAD, 6 runs (142 atoms): 3,089 to 3,964 s each on 4 vCPUs (AMD EPYC).", "r²SCAN relaxation of the glass in our DFT code, 6 runs (142 atoms): 77 to 174 s each on 16 vCPUs (AMD EPYC, Intel Xeon).", "levels of the glass in our DFT code, once with HSE06 and twice with dielectric-dependent PBE0, 6 runs (142 atoms): 147 to 551 s each on 16 vCPUs (AMD EPYC, Intel Xeon).", "melt and quench of the insulator on the channel with PET-MAD, 10 runs (274 atoms): 700 to 1,284 s each on 16 vCPUs (AMD EPYC, Intel Xeon).", "r²SCAN relaxation of the stack in our DFT code, 10 runs (274 atoms): 188 to 434 s each on 16 vCPUs (AMD EPYC, Intel Xeon)."]}